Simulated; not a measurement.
{"formula": "Cs3SbAt", "space_group": "C2/m", "property": "Mössbauer parameters", "of": {"nucleus": "121Sb"}, "method": {"name": "r²SCAN+rVV10", "program": "dft", "known_error": "In our tests its isomer shifts missed 16 measured ones by 0.5 mm/s on average, and its quadrupole couplings missed 83 measured ones of various elements, three of them Sb's, by 10% in the median."}, "notes": ["The parameters are for atoms at rest. Velocities are for the γ ray of 37.13 keV. The coupling is eQVzz, for the ground level's tabulated quadrupole moment Q of −543 mb (Stone, IAEA, INDC(NDS)-0833, 2021).", "The isomer shift is against InSb, from the density at the nucleus by a straight line that is fitted to the measured shifts of 16 sites. In our tests that line put InSb itself at +0.47 mm/s, and not at zero. How well it ranks similar crystals hasn't been tested.", "Spin–orbit coupling is left out, which can move the gradients at and beside Sb and At. In our tests it moved some heavy elements' by next to nothing, and Bi's in Bi₂Se₃ by over half.", "The remaining notes are on the crystal's structure and ground state.", "Nearly all the compounds of At from which the hull is built are copies of like elements' compounds, so a missing competing phase is likelier than usual.", "Spin–orbit coupling, left out unless a result names it, is strong in At. In our r²SCAN tests it raised four astatides' formation energies by 0.2 eV per At atom, lowered KAtF₄'s by as much, and narrowed the astatides' gaps by up to 0.9 eV."], "caution": "The crystal's structure or ground state is in some doubt; see the notes after the results.", "values": {"sites": {"Sb": {"isomer_shift_mm_per_s": 0.44, "quadrupole_coupling_mm_per_s": -18.18, "Vzz_1e21_V_per_m2": 41.5, "asymmetry": 0.04, "Vzz_axis": "towards a neighbouring Sb"}}}, "structure": {"cell": {"a": 12.439, "b": 6.305, "c": 14.664, "beta": 108.43}, "sites": [["Cs", "4i", 0.1007, 0, 0.3552], ["Cs", "4i", 0.3141, 0, 0.1658], ["Cs", "4i", 0.3583, 0, 0.9123], ["Sb", "4i", 0.0426, 0, 0.9186], ["At", "4i", 0.2072, 0, 0.6383]], "relaxed_in": "r²SCAN+rVV10", "starting_structure": "a guess, made by putting other elements into another crystal's structure, with its cell estimated from like compounds, by learned potentials and a fit to DFT's volumes"}, "ground_state": {"method": "r²SCAN+rVV10", "program": "dft", "energy_above_hull_meV_per_atom": 34, "magnetic_order": "none"}, "notes_on_the_results": {"notes": ["By Löwdin's projections, Sb's valence shell holds 1.61 s and 3.71 p electrons, of which the p orbital along the axis of Vzz holds 0.93 electrons, and the two across it 1.39 each on average. These counts move charge from anions to cations, so they compare only between sites with like neighbours, and to about 0.03 electron. In our tests such counts followed large changes of a gradient, but not always those of about 10%. In a few test crystals an s electron was worth about −19 mm/s of shift, and a p electron +1.", "The remaining notes are on the crystal's structure and ground state.", "In r²SCAN+rVV10, a gap as narrow as this crystal's is often half the real one, or less."]}, "run_times": {"this_property": ["r²SCAN+rVV10 single point with electric field gradients (10 atoms, 72 k-points): 17 s on 16 vCPUs (Intel Xeon).", "r²SCAN+rVV10 single point (10 atoms, 72 k-points): 35 s on 16 vCPUs (Intel Xeon).", "Together these used 14 vCPU-minutes."]}}